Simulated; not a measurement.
{"formula": "K2Ca3Br8", "space_group": "C2/m", "property": "effective masses", "method": {"name": "r²SCAN+rVV10 without spin–orbit coupling or phonons, as the bare bands' conductivity masses, averaged over each edge's carriers at 300 K", "program": "The DFT code and BoltzTraP2 26.3.1", "known_error": "We have no test on bands as narrow as its holes', whose masses depend strongly on the functional, and whose real carriers often hop as small polarons, while in our tests the electrons' masses of 12 semiconductors were 8% off HSE06's."}, "notes": ["A carrier's mass is the harmonic mean over directions.", "The distance to the next band is the least at one k-point, among the states within 0.1 eV of the edge.", "Coordinates of k are in the reciprocal axes of the conventional cell.", "The remaining notes are on the crystal's structure and ground state.", "The gap of a halide in r²SCAN+rVV10 is typically 25 to 35% too narrow, by our tests."], "values": {"electron_mass_mₑ": 0.43, "electron_masses_by_direction_mₑ": {"along b": 0.37, "at 7° from c": 0.45, "at 7° from the normal to the bc plane": 0.49}, "electron_density_of_states_mass_mₑ": 0.42, "effective_density_of_conduction_states_at_300_K_per_cm3": 6.8e+18, "conduction_bottom_at": "Γ", "distance_to_the_next_conduction_band_eV": 0.32, "hole_mass_mₑ": 7.9, "hole_masses_by_direction_mₑ": {"along b": 3.8, "along c": 12, "normal to the bc plane": 28}, "hole_density_of_states_mass_mₑ": 9.5, "effective_density_of_valence_states_at_300_K_per_cm3": 7.4e+20, "valence_top_at": "zone-boundary point k = (0.5, 0.5, −0.5)", "distance_to_the_next_valence_band_eV": 0.0}, "structure": {"cell": {"a": 15.746, "b": 8.516, "c": 7.31, "beta": 108.66}, "sites": [["K", "4i", 0.2653, 0, 0.8375], ["Ca", "2a", 0, 0, 0], ["Ca", "4h", 0, 0.2598, 0.5], ["Br", "4i", 0.1054, 0, 0.408], ["Br", "4i", 0.3842, 0, 0.5518], ["Br", "8j", 0.1084, 0.2329, 0.8993]], "relaxed_in": "r²SCAN+rVV10", "starting_structure": "a calculated one from the Open Quantum Materials Database"}, "ground_state": {"method": "r²SCAN+rVV10", "program": "dft", "energy_above_hull_meV_per_atom": 25, "magnetic_order": "none"}, "run_times": {"this_property": ["r²SCAN+rVV10 single point with band energies, 5 runs (13 atoms, 24 k-points): from 7 s (bands at 40 k-points) to 23 s (bands at 320 k-points) on 16 vCPUs, summing to 84 s.", "r²SCAN+rVV10 single point with band energies (13 atoms, 24 k-points, bands at 5 k-points): 8 s on 4 vCPUs (AMD EPYC).", "BoltzTraP2, band interpolation and Boltzmann transport (13 atoms, 9 bands, 545 irreducible k-points): 21 s on 4 vCPUs (Intel Xeon).", "Together these used 24 vCPU-minutes."]}}